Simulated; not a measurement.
{"formula": "Ga2SbAs", "space_group": "P-4m2", "property": "second-order optical susceptibility", "method": {"name": "r²SCAN perturbation theory to third order, for the electrons at low frequency with the ions held, on the structure from r²SCAN+rVV10", "program": "The DFT code, with our own scripts for the figures over directions", "known_error": "The error of these figures isn't known, since our tests against measurement counted no such run."}, "notes": ["The response has local fields but no excitons, and keeps r²SCAN's own gap, which is about 0.3 eV on its k-mesh, though a mesh can miss the band edges.", "A direction in square brackets is a lattice vector's.", "If spin–orbit coupling, which this response leaves out, makes the real gap narrower than r²SCAN's is without it, the electrons' response is probably larger, and if it closes or inverts the gap these values don't hold.", "The remaining notes are on the crystal's structure and ground state.", "The ground state's two gaps alone don't show whether spin–orbit coupling has inverted the bands.", "With spin–orbit coupling a gap in r²SCAN+rVV10 is usually too narrow, unless the bands are inverted, so it needn't be nearer the real one than the gap without."], "caution": "Some of these results are doubtful; see the notes after them.", "structure": {"cell": {"a": 4.157, "c": 5.88}, "sites": [["Ga", "2g", 0, 0.5, 0.2672], ["Sb", "1a", 0, 0, 0], ["As", "1c", 0.5, 0.5, 0.5]], "relaxed_in": "r²SCAN+rVV10", "starting_structure": "an ordered model of a disordered alloy, made by putting other elements into a structure from the Materials Project or the Crystallography Open Database and relaxing it with the learned potential PET-OMat"}, "values": {"powder_d_pm_per_V": null, "largest_d_with_pump_and_harmonic_polarised_alike_pm_per_V": null}, "ground_state": {"method": "r²SCAN+rVV10", "program": "dft", "energy_above_hull_meV_per_atom": 35, "magnetic_order": "none"}, "notes_on_the_results": {"notes": ["This run failed a check, so its figures are only in these notes, as calculated, and aren't given as values. In r²SCAN+rVV10 the least direct gap is only 0.30 eV, which is too small for us to rely on a response of third order.", "d = χ⁽²⁾/2 in pm/V, with x, y and z along a, b and c: d₃₁ = +296, and symmetry gives the rest.", "Kurtz and Perry's root mean square over orientations, as for a powder, is 250 pm/V. With the pump and its harmonic polarised alike, d reaches 341 pm/V, along [201].", "The electrons' refractive index at low frequency is 3.770 for light polarised across c and 3.791 along it. Miller's ratio, the powder's d over the cube of the mean susceptibility of 13.3, is 0.107 pm/V. The run bounds its own numerical error at 0.48 pm/V in an entry of d.", "The remaining notes are on the crystal's structure and ground state.", "In r²SCAN+rVV10, a gap as narrow as this crystal's is often half the real one, or less."]}, "run_times": {"this_property": ["r²SCAN DFPT Raman tensors and χ⁽²⁾ with their ground state (4 atoms, 144 k-points, 1,521-point k-mesh for the density and further k-points of its own for the field's response): 5.7 min on 16 vCPUs (AMD EPYC)."]}}